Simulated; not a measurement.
{"formula": "Gd3MoO7", "space_group": "P2_12_12_1", "property": "surface energy and band edges", "of": {"face": "(0 1 1)", "terminations": ["2 O, with O at 0.14 Å beneath it as cut", "2 O, with O at 0.26 Å, O at 0.49 Å, 2 O at 0.78 Å, 2 O at 0.95 Å and Gd3Mo2 at 1.42 Å beneath it as cut"]}, "method": {"name": "r²SCAN+U (U = 2.7 eV on Mo) on a slab", "program": "dft"}, "notes": ["Those differ slightly, which adds to the error of any difference between the runs, and can by itself fail a check.", "The cut breaks 14.4 Gd–O (2.30 to 2.56 Å) and 2.1 Mo–O (1.95 to 2.02 Å) bonds per nm², for the two new faces together.", "The slab's two sides differ, so its energy and stress are their means, and any pair of numbers is in the order of the terminations.", "In the slab, the orbitals that have a U started from the crystal's own filling. The free atoms were slightly shaken. The outer ions' other fillings weren't searched, and one may lie lower.", "The remaining notes are on the crystal's structure and ground state.", "The gap in r²SCAN+U may be too narrow, but a U on Mo or W can also open a gap in a crystal that is really a metal.", "r²SCAN+U can choose the wrong magnetic order, or give one to a crystal that really has none."], "caution": "Some of these results are doubtful; see the notes after them.", "structure": {"cell": {"a": 7.489, "b": 7.473, "c": 10.569}, "sites": [["Gd", "4a", 0.038, 0.0134, 0.2443], ["Gd", "4a", 0.1987, 0.2535, 0.5173], ["Gd", "4a", 0.217, 0.2444, 0.9673], ["Mo", "4a", 0.004, 0.5, 0.7495], ["O", "4a", 0.0006, 0.7674, 0.3826], ["O", "4a", 0.038, 0.7483, 0.116], ["O", "4a", 0.0892, 0.2539, 0.7432], ["O", "4a", 0.1244, 0.5535, 0.6023], ["O", "4a", 0.1799, 0.9626, 0.6246], ["O", "4a", 0.1977, 0.5323, 0.8724], ["O", "4a", 0.2169, 0.961, 0.8725]], "relaxed_in": "r²SCAN+U (U = 2.7 eV on Mo)", "starting_structure": "a calculated one from the Materials Project", "slab": {"atoms": 88, "thickness_A": 12.2, "surface_cell": {"a": 7.49, "b": 12.94, "gamma": 90.0}}}, "values": {"mean_surface_energy_J_per_m2": null, "ionisation_energy_eV": null, "electron_affinity_eV": null}, "ground_state": {"method": "r²SCAN+U", "program": "dft", "energy_above_hull_meV_per_atom": 0, "magnetic_order": "antiferromagnetic"}, "notes_on_the_results": {"notes": ["The slab, or the cell that it's set against, may not have kept the crystal's state of spins and orbitals. So its figures are unreliable, and none is given as a value.", "The slab is bare and stoichiometric. A learned potential (PET-OMat, with Tb for Gd) chose its cut and starting positions, from which r²SCAN+U relaxed it, with its middle held."], "on_the_method": {"known_error": "None applies, since it gives no value."}}, "run_times": {"this_property": ["The learned potential PET-OMat, first guess at the structure, which DFT may not use (44 atoms): 11 s on 4 vCPUs (AMD EPYC).", "The learned potential PET-OMat, screening and relaxations of candidate slabs, 4 runs: from 1.8 min (at most 96 atoms, 1 face) to 8.1 min (at most 200 atoms, 6 faces) on 16 vCPUs (AMD EPYC), summing to 17 min.", "r²SCAN+U single point, 11 runs (spin-polarised): from 58 s (44 atoms, 24 k-points) to 11 min (132 atoms, 12 k-points, cell with vacuum) on 16 vCPUs (AMD EPYC), summing to 51 min.", "r²SCAN+U relaxation in a fixed cell, 8 runs (spin-polarised): from 2.2 min (44 atoms, 24 k-points, 7 steps) to 15 min (132 atoms, 6 k-points, cell with vacuum, 8 steps) on 16 vCPUs (AMD EPYC), summing to 58 min.", "r²SCAN+U single point with band energies, 3 runs (spin-polarised): from 41 s (44 atoms, 18 k-points, bands at 1 k-point) to 18 min (132 atoms, 12 k-points, bands at 17 k-points, cell with vacuum) on 16 vCPUs (AMD EPYC), summing to 30 min.", "HSE06 single point with band energies (44 atoms, 18 k-points, bands at 3 k-points, spin-polarised): 4.0 min on 32 vCPUs (AMD EPYC).", "PBEsol+U single point, 2 runs (44 atoms, 4 k-points, spin-polarised): 20 to 56 s each on 4 vCPUs (Intel Xeon).", "PBEsol+U search for the lowest filling of the orbitals (44 atoms, 4 k-points, spin-polarised, light settings): 2.2 min on 16 vCPUs (AMD EPYC).", "HSE06 single point with band energies (44 atoms, 18 k-points, bands at 3 k-points, spin-polarised): 23 min on 32 vCPUs (AMD EPYC).", "HSE06 single point (88 atoms, 6 k-points, spin-polarised, cell with vacuum): 2.7 h on 32 vCPUs (AMD EPYC).", "r²SCAN+U single point, unfinished, 2 runs (132 atoms, 6 k-points, spin-polarised, cell with vacuum): 5.0 h each on 32 vCPUs (AMD EPYC).", "Together these used 464 vCPU-hours.", "These runs were for 5 cuts of its faces together."]}}